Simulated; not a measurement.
{"material": "amorphous Zr₀.₈La₀.₂O₁.₉ on monolayer WSe₂", "family": "amorphous insulators on monolayer channels", "design": {"channel": "WSe2", "host": "Zr", "guest": "La", "share": 0.2, "nitrogen": 0}, "what": "one periodic stack of amorphous Zr₀.₈La₀.₂O₁.₉ and monolayer WSe₂, with two interfaces", "formula": "La8W12Zr32H8O80Se24", "method": "A stack is periodic, with one perfect trigonal prismatic sheet of 12 formula units between the two faces of a film of the insulator. The film was melted and quenched alone by the learned potential PET-MAD, with every mass set to 25 u, and four hydrogens on each face, which extra anions balance (two H₂O in an oxide). Restraints kept it within 21 Å, the anions apart, and each hydrogen on an anion near its face. That potential, with D3's dispersion, laid the sheet on the film and set the stack's height. Then r²SCAN+rVV10 relaxed its atoms for up to about eight steps at Γ, and r²SCAN at one other k-point lined up the sheet and the film's middle by the potentials at their atoms. The insulator's edges are medians over 6 cells of the glass alone, which PET-MAD quenched and r²SCAN relaxed. They are from PBE0 with 1/ε∞ of exact exchange, in one snapshot of PET-MAD's zero-point and 300 K vibrations. The sheet is cut from the 2H crystal, as r²SCAN+rVV10 relaxes that. Its edges are the free sheet's in HSE06, each moved as spin–orbit coupling moves r²SCAN's. The code is our DFT code, but for the crystal, the spin–orbit shifts and the glass's ε∞, which are VASP's.", "check_against_measurements": {"summary": "This method failed its check, against 20 barriers for holes by photoemission on MoS₂ and WS₂ of one or more layers. A change of insulator was 1.31 eV off (root mean square), where 0.5 was allowed and predicting no change gives 1.28. The values were 1.0 eV off, and the worst, one each of TiO₂ and ZnO, 2.5 eV. Three changes of channel on silica were 0.95 eV off, against 0.57. Six conduction edges by internal photoemission were from 0.4 eV too low to 1.4 eV too high. These figures are from before hydrogen was tethered to the anions in the melt. The channel's gap, which the barrier for electrons subtracts, is unchecked, as are the density, the permittivity and the bonds.", "properties": {}}, "caveats": ["The barriers rest on the dipoles of the film's faces, which the potential and the assumed amount of hydrogen set, and the standard errors leave that out. The potential feels no long-range field, and nothing keeps a film unpolarised. So a stack's barriers are for the film's middle, between faces whose own can differ by 2 eV. An insulator that is grown on a sheet may meet it quite differently, and its screening of the sheet's gap isn't included.", "A stack has a gap if r²SCAN gives it over 0.3 eV at its one k-point. The others are averaged in, and the mean is unsound if they are the majority.", "By our own rule, a cell is partly crystallised if its cations' strongest Bragg peak is over half a perfect crystal's. Glassy ones have 0.15 to 0.4 of it, and some lie between.", "The hybrid's gaps of these glasses can miss those of real films by about 2 eV either way. Silica's is 9.9 eV against a measured 8.9 (Afanas'ev and Stesmans, 2000).", "The quick quench leaves defects in some films, such as molecules of water, or silicon with under four anions."], "this_stack": {"electron_barrier_ev": 1.633, "hole_barrier_ev": 2.315, "r2scan_gap_at_one_k_point_ev": 2.206}, "mean_of_all_stacks": {"electron_barrier_ev": 1.833, "hole_barrier_ev": 2.112, "percent_with_a_gap": 100.0}, "partly_crystallised": false, "strongest_bragg_peak_of_the_cations": 0.336, "closest_pair_across_without_hydrogen": {"atoms": "Se–O", "angstrom": 2.83}, "hydrogens_on_no_anion": 0, "oxygens_with_two_or_more_hydrogens": 0, "quench_ps": 14.4, "structure_from_learned_potential": {"lattice_angstrom": [[11.424, 0.0, 0.0], [-5.712, 9.894, 0.0], [0.0, 0.0, 24.574]], "sites_fractional": [["W", 0.1916, 0.6941, 0.0673], ["Se", 0.8571, 0.361, 0.0011], ["Se", 0.8577, 0.3605, 0.1349], ["W", 0.3585, 0.0269, 0.0669], ["Se", 0.0258, 0.6951, 0.9995], ["Se", 0.0256, 0.6934, 0.1355], ["W", 0.1923, 0.1942, 0.0673], ["Se", 0.8617, 0.8631, 0.0022], ["Se", 0.8588, 0.8609, 0.1359], ["W", 0.3587, 0.5282, 0.0673], ["Se", 0.0252, 0.1939, 0.0], ["Se", 0.0261, 0.1952, 0.1355], ["W", 0.5238, 0.8598, 0.0673], ["Se", 0.1916, 0.5271, 0.9998], ["Se", 0.192, 0.5277, 0.1351], ["W", 0.5258, 0.3608, 0.0668], ["Se", 0.1916, 0.0274, 0.9995], ["Se", 0.1937, 0.0287, 0.1352], ["W", 0.6923, 0.695, 0.0678], ["Se", 0.3586, 0.3613, 0.9995], ["Se", 0.3594, 0.3613, 0.1344], ["W", 0.8593, 0.0284, 0.0684], ["Se", 0.5256, 0.6937, 0.9999], ["Se", 0.5251, 0.6948, 0.135], ["W", 0.6902, 0.193, 0.0677], ["Se", 0.3578, 0.8597, 0.9991], ["Se", 0.3583, 0.8609, 0.135], ["W", 0.8593, 0.5287, 0.0673], ["Se", 0.5251, 0.1938, 0.9991], ["Se", 0.5244, 0.1941, 0.1349], ["W", 0.0272, 0.8612, 0.0683], ["Se", 0.6928, 0.5296, 0.9997], ["Se", 0.6925, 0.5269, 0.1342], ["W", 0.0253, 0.3609, 0.0677], ["Se", 0.692, 0.0262, 0.0002], ["Se", 0.6903, 0.0268, 0.1354], ["O", 0.0679, 0.0595, 0.3908], ["O", 0.1634, 0.1818, 0.8698], ["O", 0.8314, 0.8084, 0.557], ["O", 0.9794, 0.5156, 0.734], ["O", 0.0068, 0.0634, 0.7803], ["O", 0.6074, 0.3336, 0.474], ["O", 0.3417, 0.4648, 0.6073], ["O", 0.6654, 0.525, 0.5503], ["O", 0.4066, 0.4971, 0.8593], ["Zr", 0.6714, 0.1757, 0.7277], ["La", 0.9028, 0.8163, 0.3931], ["O", 0.62, 0.4882, 0.3751], ["Zr", 0.4167, 0.8646, 0.7747], ["O", 0.564, 0.9332, 0.4186], ["Zr", 0.2574, 0.426, 0.3813], ["O", 0.3557, 0.0604, 0.4681], ["O", 0.2055, 0.067, 0.7084], ["O", 0.3412, 0.1136, 0.3698], ["Zr", 0.007, 0.9966, 0.6907], ["La", 0.2508, 0.8969, 0.6617], ["O", 0.6649, 0.265, 0.798], ["Zr", 0.6927, 0.9932, 0.4884], ["O", 0.9891, 0.6598, 0.3638], ["O", 0.5185, 0.7057, 0.6579], ["O", 0.8563, 0.9745, 0.4646], ["Zr", 0.9305, 0.2263, 0.6072], ["O", 0.8815, 0.5358, 0.6185], ["O", 0.4393, 0.6142, 0.397], ["Zr", 0.2414, 0.1505, 0.4374], ["Zr", 0.7749, 0.6659, 0.8475], ["O", 0.6008, 0.114, 0.4898], ["O", 0.8786, 0.4237, 0.4153], ["Zr", 0.4677, 0.3052, 0.3394], ["O", 0.6631, 0.3545, 0.7011], ["O", 0.9638, 0.7155, 0.8552], ["La", 0.0888, 0.6404, 0.8147], ["La", 0.6976, 0.1566, 0.8682], ["O", 0.8344, 0.0565, 0.8623], ["Zr", 0.0304, 0.2179, 0.8427], ["O", 0.4426, 0.5424, 0.4996], ["O", 0.3059, 0.6884, 0.8255], ["O", 0.2443, 0.7002, 0.6052], ["O", 0.8376, 0.1877, 0.4537], ["Zr", 0.881, 0.6072, 0.6965], ["O", 0.6388, 0.469, 0.854], ["O", 0.4928, 0.5014, 0.7447], ["La", 0.5955, 0.6833, 0.5754], ["O", 0.1227, 0.0163, 0.4999], ["O", 0.1587, 0.2884, 0.4492], ["O", 0.0069, 0.8001, 0.6975], ["O", 0.2493, 0.4648, 0.7152], ["O", 0.0462, 0.2034, 0.6788], ["Zr", 0.7879, 0.3192, 0.4875], ["O", 0.0835, 0.2183, 0.5629], ["Zr", 0.6385, 0.6931, 0.7213], ["O", 0.9424, 0.3312, 0.8819], ["Zr", 0.4925, 0.0744, 0.4083], ["Zr", 0.2014, 0.8853, 0.5135], ["Zr", 0.4717, 0.1859, 0.5385], ["Zr", 0.3489, 0.5476, 0.7937], ["O", 0.4745, 0.968, 0.3334], ["O", 0.4803, 0.0272, 0.712], ["Zr", 0.5663, 0.4787, 0.4593], ["O", 0.7969, 0.905, 0.7048], ["O", 0.3839, 0.3434, 0.4118], ["O", 0.5363, 0.8092, 0.5141], ["O", 0.4975, 0.7318, 0.7625], ["Zr", 0.6609, 0.4111, 0.6191], ["O", 0.0741, 0.3185, 0.3497], ["O", 0.7233, 0.7486, 0.9076], ["La", 0.3188, 0.3006, 0.6822], ["O", 0.0666, 0.7526, 0.5678], ["O", 0.6092, 0.243, 0.3711], ["O", 0.8069, 0.051, 0.5645], ["Zr", 0.3707, 0.6726, 0.4657], ["Zr", 0.9629, 0.164, 0.3985], ["O", 0.3578, 0.274, 0.513], ["Zr", 0.3117, 0.6112, 0.656], ["O", 0.5739, 0.5502, 0.24], ["O", 0.4606, 0.2793, 0.6144], ["La", 0.7952, 0.4557, 0.334], ["O", 0.692, 0.7888, 0.3744], ["O", 0.551, 0.7677, 0.2876], ["O", 0.7613, 0.5958, 0.7616], ["O", 0.7017, 0.6049, 0.6591], ["O", 0.0223, 0.7696, 0.4638], ["Zr", 0.5902, 0.3929, 0.7786], ["O", 0.2581, 0.7719, 0.47], ["O", 0.8172, 0.0667, 0.3424], ["Zr", 0.2566, 0.3798, 0.5342], ["Zr", 0.798, 0.9808, 0.7837], ["O", 0.6321, 0.0097, 0.7854], ["O", 0.7798, 0.6682, 0.3056], ["La", 0.2285, 0.0618, 0.809], ["O", 0.397, 0.2528, 0.7726], ["O", 0.4494, 0.015, 0.8545], ["O", 0.6714, 0.2822, 0.568], ["O", 0.9264, 0.3431, 0.5502], ["O", 0.9371, 0.534, 0.5054], ["O", 0.1977, 0.5605, 0.4103], ["O", 0.0793, 0.4425, 0.638], ["O", 0.7544, 0.6473, 0.4593], ["O", 0.0407, 0.9931, 0.6144], ["O", 0.234, 0.8638, 0.7836], ["O", 0.5932, 0.3611, 0.2765], ["O", 0.1291, 0.4005, 0.8003], ["Zr", 0.0509, 0.6089, 0.4289], ["O", 0.3028, 0.7457, 0.7091], ["Zr", 0.0614, 0.553, 0.5745], ["O", 0.8761, 0.2082, 0.7711], ["Zr", 0.966, 0.0075, 0.5414], ["O", 0.2101, 0.5319, 0.52], ["Zr", 0.0256, 0.3566, 0.7223], ["Zr", 0.5693, 0.6242, 0.3247], ["O", 0.7331, 0.7866, 0.7993], ["O", 0.3395, 0.0017, 0.5735], ["O", 0.3834, 0.4296, 0.3169], ["O", 0.824, 0.2377, 0.672], ["Zr", 0.6327, 0.9132, 0.3435], ["Zr", 0.8687, 0.6664, 0.5275], ["H", 0.5835, 0.4624, 0.2511], ["H", 0.484, 0.5125, 0.2253], ["H", 0.8044, 0.7036, 0.2692], ["H", 0.437, 0.9846, 0.3014], ["H", 0.9653, 0.3637, 0.9188], ["H", 0.4681, 0.4662, 0.8699], ["H", 0.73, 0.8351, 0.902], ["H", 0.3976, 0.9679, 0.8863]]}, "structure_after_r2scan": {"lattice_angstrom": [[11.424, 0.0, 0.0], [-5.712, 9.894, 0.0], [0.0, 0.0, 24.574]], "sites_fractional": [["W", 0.2161, 0.7108, 0.0716], ["Se", 0.8826, 0.3799, 0.0054], ["Se", 0.8826, 0.3781, 0.1397], ["W", 0.3833, 0.045, 0.0709], ["Se", 0.05, 0.7122, 0.0037], ["Se", 0.0506, 0.7117, 0.1401], ["W", 0.2163, 0.2111, 0.0709], ["Se", 0.8857, 0.8799, 0.005], ["Se", 0.8834, 0.8784, 0.1402], ["W", 0.384, 0.5456, 0.0713], ["Se", 0.0497, 0.2115, 0.0034], ["Se", 0.0513, 0.212, 0.1399], ["W", 0.5492, 0.8771, 0.071], ["Se", 0.2163, 0.5443, 0.0033], ["Se", 0.2174, 0.5449, 0.1397], ["W", 0.5512, 0.3787, 0.071], ["Se", 0.2159, 0.0441, 0.003], ["Se", 0.2182, 0.0461, 0.1395], ["W", 0.7162, 0.7122, 0.0717], ["Se", 0.3837, 0.3785, 0.003], ["Se", 0.3831, 0.377, 0.1384], ["W", 0.8845, 0.0461, 0.0721], ["Se", 0.55, 0.7109, 0.0031], ["Se", 0.5498, 0.7128, 0.1395], ["W", 0.7153, 0.2107, 0.0718], ["Se", 0.3821, 0.877, 0.0032], ["Se", 0.3834, 0.8783, 0.1391], ["W", 0.8834, 0.5467, 0.072], ["Se", 0.5504, 0.2115, 0.0027], ["Se", 0.5493, 0.2113, 0.1392], ["W", 0.0513, 0.8788, 0.0722], ["Se", 0.7176, 0.5471, 0.0034], ["Se", 0.7167, 0.5453, 0.1395], ["W", 0.0505, 0.3779, 0.0719], ["Se", 0.7171, 0.0446, 0.0036], ["Se", 0.7155, 0.0439, 0.1395], ["O", 0.0605, 0.0548, 0.391], ["O", 0.1589, 0.1821, 0.8673], ["O", 0.8194, 0.8021, 0.552], ["O", 0.9681, 0.5048, 0.7312], ["O", 0.002, 0.0565, 0.7783], ["O", 0.5958, 0.3242, 0.4699], ["O", 0.3348, 0.4619, 0.6054], ["O", 0.6554, 0.5184, 0.5479], ["O", 0.403, 0.4968, 0.8599], ["Zr", 0.6663, 0.17, 0.7267], ["La", 0.8919, 0.8117, 0.3911], ["O", 0.6091, 0.485, 0.3719], ["Zr", 0.4184, 0.8614, 0.7756], ["O", 0.5514, 0.9261, 0.4189], ["Zr", 0.2498, 0.4237, 0.38], ["O", 0.3472, 0.0556, 0.4673], ["O", 0.1984, 0.0624, 0.7045], ["O", 0.3349, 0.1129, 0.3697], ["Zr", 0.9988, 0.9892, 0.6882], ["La", 0.2507, 0.8928, 0.6635], ["O", 0.6565, 0.2559, 0.7979], ["Zr", 0.682, 0.9887, 0.4881], ["O", 0.983, 0.6592, 0.3626], ["O", 0.5087, 0.6959, 0.6583], ["O", 0.848, 0.9734, 0.4628], ["Zr", 0.9251, 0.2231, 0.6064], ["O", 0.8731, 0.5303, 0.6167], ["O", 0.4272, 0.6152, 0.3933], ["Zr", 0.2326, 0.1467, 0.4371], ["Zr", 0.7702, 0.6597, 0.8483], ["O", 0.5927, 0.1094, 0.4885], ["O", 0.8701, 0.4221, 0.4135], ["Zr", 0.4563, 0.3019, 0.3386], ["O", 0.6568, 0.3489, 0.7001], ["O", 0.9581, 0.7047, 0.8534], ["La", 0.0899, 0.6475, 0.8071], ["La", 0.6927, 0.145, 0.8676], ["O", 0.8289, 0.0459, 0.8613], ["Zr", 0.0224, 0.2151, 0.8422], ["O", 0.4329, 0.5386, 0.4957], ["O", 0.3016, 0.6857, 0.8257], ["O", 0.238, 0.6967, 0.6062], ["O", 0.8285, 0.1849, 0.4523], ["Zr", 0.872, 0.5993, 0.695], ["O", 0.63, 0.4631, 0.854], ["O", 0.4854, 0.4952, 0.746], ["La", 0.5829, 0.674, 0.5745], ["O", 0.1156, 0.0139, 0.4997], ["O", 0.1518, 0.2858, 0.4486], ["O", 0.0025, 0.7918, 0.6979], ["O", 0.2417, 0.4549, 0.7154], ["O", 0.038, 0.1956, 0.6774], ["Zr", 0.7814, 0.3166, 0.4861], ["O", 0.0762, 0.2135, 0.5614], ["Zr", 0.6305, 0.685, 0.7211], ["O", 0.9318, 0.308, 0.8885], ["Zr", 0.4877, 0.0763, 0.4074], ["Zr", 0.1925, 0.8817, 0.5127], ["Zr", 0.4621, 0.1811, 0.5375], ["Zr", 0.3416, 0.543, 0.7944], ["O", 0.4662, 0.9669, 0.334], ["O", 0.4772, 0.0186, 0.7103], ["Zr", 0.5589, 0.4735, 0.4574], ["O", 0.7901, 0.8945, 0.7042], ["O", 0.3759, 0.3402, 0.4099], ["O", 0.5289, 0.8045, 0.514], ["O", 0.4938, 0.7277, 0.7629], ["Zr", 0.6536, 0.4059, 0.6179], ["O", 0.0684, 0.3117, 0.3485], ["O", 0.7395, 0.7567, 0.9089], ["La", 0.3137, 0.2963, 0.681], ["O", 0.0582, 0.7448, 0.5662], ["O", 0.6002, 0.2417, 0.3657], ["O", 0.7987, 0.0488, 0.5632], ["Zr", 0.3652, 0.6733, 0.4628], ["Zr", 0.9547, 0.1592, 0.3978], ["O", 0.351, 0.272, 0.5118], ["Zr", 0.3013, 0.6029, 0.6563], ["O", 0.5613, 0.5596, 0.2378], ["O", 0.4535, 0.2761, 0.6132], ["La", 0.79, 0.4579, 0.3325], ["O", 0.6814, 0.7816, 0.3716], ["O", 0.5369, 0.7685, 0.287], ["O", 0.7547, 0.5881, 0.7612], ["O", 0.6925, 0.5968, 0.6581], ["O", 0.0134, 0.7673, 0.4631], ["Zr", 0.5844, 0.3866, 0.7786], ["O", 0.2482, 0.7683, 0.4684], ["O", 0.8093, 0.0602, 0.3428], ["Zr", 0.2477, 0.3774, 0.532], ["Zr", 0.7942, 0.9721, 0.7828], ["O", 0.6327, 0.0061, 0.7823], ["O", 0.7729, 0.6661, 0.3027], ["La", 0.2151, 0.058, 0.8058], ["O", 0.3917, 0.2448, 0.7708], ["O", 0.4534, 0.9841, 0.8541], ["O", 0.6629, 0.2793, 0.5655], ["O", 0.9197, 0.3397, 0.5494], ["O", 0.9305, 0.5295, 0.5036], ["O", 0.1861, 0.554, 0.4102], ["O", 0.0738, 0.4381, 0.6372], ["O", 0.7475, 0.637, 0.4563], ["O", 0.0222, 0.9801, 0.6119], ["O", 0.238, 0.8709, 0.7815], ["O", 0.5818, 0.3575, 0.2712], ["O", 0.1211, 0.4008, 0.8012], ["Zr", 0.0438, 0.6077, 0.4279], ["O", 0.2893, 0.7314, 0.7119], ["Zr", 0.056, 0.5495, 0.5731], ["O", 0.8744, 0.2033, 0.7717], ["Zr", 0.9555, 0.0037, 0.5389], ["O", 0.203, 0.5307, 0.5195], ["Zr", 0.0197, 0.3513, 0.7219], ["Zr", 0.5594, 0.6213, 0.3182], ["O", 0.7267, 0.7785, 0.7995], ["O", 0.3306, 0.9978, 0.5729], ["O", 0.3732, 0.4241, 0.3149], ["O", 0.8186, 0.2312, 0.6716], ["Zr", 0.6221, 0.9078, 0.3436], ["Zr", 0.8605, 0.6609, 0.5262], ["H", 0.5771, 0.4329, 0.2517], ["H", 0.4673, 0.5104, 0.2282], ["H", 0.8014, 0.6993, 0.2662], ["H", 0.4314, 0.9848, 0.3014], ["H", 0.9746, 0.3777, 0.9156], ["H", 0.4646, 0.4656, 0.8703], ["H", 0.7511, 0.8455, 0.9031], ["H", 0.3889, 0.9333, 0.8822]]}, "definitions": "The barrier for holes is the channel's valence edge less the insulator's, and that for electrons is the insulator's conduction edge less the channel's. By our own rule, the glass's valence edge passes over one filled level for every 20 anions, which in oxides usually puts it 0.2 to 0.7 eV under the highest, and with nitrogen can put it further. Its conduction edge passes over up to as many empty levels that are spread over fewer than ten atoms.", "run_times": ["r²SCAN and HSE06 on the channel in our DFT code, 2 runs (3 to 12 atoms): 24 to 45 s each on 16 vCPUs (AMD EPYC, Intel Xeon).", "melt, quench and vibrations of the glass with PET-MAD, 6 runs (87 atoms): 1,608 to 2,473 s each on 4 vCPUs (AMD EPYC).", "r²SCAN relaxation of the glass in our DFT code, 6 runs (87 atoms): 138 to 310 s each on 16 vCPUs (AMD EPYC, Intel Xeon).", "levels of the glass in our DFT code, once with HSE06 and twice with dielectric-dependent PBE0, 6 runs (87 atoms): 218 to 367 s each on 16 vCPUs (AMD EPYC, Intel Xeon).", "melt and quench of the film with PET-MAD, 16 runs (128 atoms): 1,091 to 3,009 s each on 4 vCPUs (AMD EPYC, Intel Xeon).", "relaxation of the sheet on the film with PET-MAD and D3, 16 runs (164 atoms): 235 to 775 s each on 4 vCPUs (AMD EPYC, Intel Xeon).", "r²SCAN+rVV10 relaxation of the stack in our DFT code, 16 runs (164 atoms): 88 to 210 s each on 16 vCPUs (AMD EPYC, Intel Xeon)."]}